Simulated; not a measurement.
{"defect": "Si in place of Ga", "passivant": "H", "place": "5.8 Å into the Al₀.₂₅Ga₀.₇₅N from interface 1, the metal face, (0001), of Al₀.₂₅Ga₀.₇₅N under Si₃N₄", "stack": "Si₃N₄ on the polar faces of Al₀.₂₅Ga₀.₇₅N", "series": ["H beside Si on the Ga site of Al₀.₂₅Ga₀.₇₅N in a stack of Si₃N₄ on the polar faces of Al₀.₂₅Ga₀.₇₅N, by its depth at interface 1, the metal face, (0001), of Al₀.₂₅Ga₀.₇₅N under Si₃N₄"], "model": "The clean cell has 292 atoms and is 11.5 × 11.5 Å in the plane. It repeats 12 Å of Al₀.₂₅Ga₀.₇₅N and 11 Å of amorphous Si₃N₄, with no vacuum. In the plane the Al₀.₂₅Ga₀.₇₅N has r²SCAN's lattice constant of GaN (a = 3.184 Å). About a quarter of each plane's cations are Al, at random, but its band edges are an ordered alloy's. The film is one small network of about 3.0 g/cm³, which stands in for the glass. 10% of its atoms are H, which its band edges and permittivity leave out. Interface 1 has ten Ga–N and three Al–N bonds to the film. Interface 2 has seven N–Si bonds to the film, with three threefold N atoms left unbonded to it. Both faces' bonding was chosen by counting electrons, to fill every bond and to offset the crystal's polarisation. In r²SCAN the highest filled level, which lies mostly on N in the film, is 0.5 eV over the channel's valence edge. The cell has one twofold N atom, five fourfold N atoms and one fivefold Si atom. The cell has the bonds of a model of Si₃N₄ on the polar faces of GaN. That is one of 48 networks that were annealed by switching bonds under a model of springs, with 21 H atoms on chosen sorts of site. The learned potential PET-MAD relaxed the lowest, and r²SCAN chose among eight for a low energy, a clean gap, a small field in the channel and a usual density. The cell was aged until 47 anneals and pushes with PET-MAD proposed nothing that r²SCAN put 0.01 eV lower. r²SCAN then relaxed its atoms and its period. A real interface has many local structures, and this is only one.", "method": "Plane-wave PAW DFT in our DFT code, with waves that fade out about a cutoff of 510 eV and end at 561, the one k-point (¼, ¼, ¼) and 0.01 eV of Gaussian smearing. The meta-GGA r²SCAN and the screened hybrid HSE06 each relaxed all the atoms, at a fixed lattice. The learned potential PET-MAD, which knows no charge, relaxed 52 starts of the bare defect and 84 with the passivant, and proposed their forms. Rough neutral single points, and then the relaxed states' orbitals, suggested which charges could be stable with the Fermi level between about 0.0 and 4.0 eV on HSE06's scale below. No charge past ±4 was tried, nor past ±2 in a cell that differs from the clean one only by an O atom or an added H. r²SCAN relaxed the likeliest forms, and any that were built by rule, with the charge +1 or 0 when bare and +4, +2, +1 or 0 with the passivant. In each charge that the bare defect or the passivated one held, it also relaxed any new form among the lowest two that another learned potential found from those forms and 32 or more distortions. For the bare and the passivated defect that search had two rounds, whose starts and forms are counted together, repeats included. The second had more and other distortions, and handed up to twice as many forms to r²SCAN. HSE06 relaxed the lowest of them, and further starts. Each charge's lowest state was then solved again with a free spin and a search for lower electronic states. A charge counts only if it stays at the defect, and its periodic images are removed by this study's own solution of Komsa and Pasquarello's model for layered dielectrics. The single points are only of the charges that HSE06 holds. So small a cell can't show a shallow level. A layer's band edges are calculated apart, in the same functional on a k-mesh, and lined up by the potential at its inner atoms. They are the bulk material's, and lack a thin layer's confinement, though a monolayer's are those of the lone sheet. A crystal's have r²SCAN's shift from spin–orbit coupling, which nothing else has, and a glass's lie in the tails of its bands. No energy has vibrations or temperature.", "known_errors": "Against 10 measured activation energies of H₂'s reaction with dangling bonds and of the H's loss, with zero-point terms, HSE06 was 0.35 eV off on average (16% of their size). That missed our marks, but beat predicting no change between like cases. The others' mean misses were: HISS 0.36 eV (17%), r²SCAN 0.39 eV (18%). At the Si and Ge of a channel, its barriers counted from H₂ in the gas were on average 0.33 eV too low (21%), and its energies to free an H atom 0.48 eV too high (18%). Some of the measured barriers count from H₂ dissolved in the oxide, which could move that first error by 0.1 eV (6%) either way. Those are all in Si, SiGe, SiC or SiO₂, and no other material's, passivant's or step's energy was checked. r²SCAN's anharmonic X–H stretches were on average 2.6% from 12 measured ones, some of them on free surfaces. That failed our check, as it did no better between like cases than predicting no change. Against 10 measured levels of dangling bonds at Si and SiC under SiO₂, HSE06 was 0.58 eV off on average (28% of the gap). That failed our check, as it did no better between like cases than predicting no change. On Si its +1/0 levels were on average 0.31 eV too low (28%), and its 0/−1 levels 0.13 eV too high (12%). On SiC those of a C adatom over a second-layer C, which may not be the measured centre, were 2.01 eV too high (62%). On the hollow site, which was tried afterwards, its +1/0 level was 0.43 eV too low (13%), and its 0/−1 level 0.92 eV too high (28%). Against 46 measured levels of main-group defects in bulk crystals, placed in the middle of such stacks' channels, HSE06 gave a value for 43, and was 0.13 eV off on average (7% of the gap). That missed our marks, but beat predicting no change between like cases. Against 24 measured levels of transition metals placed likewise, HSE06 was 0.18 eV off on average (13% of the gap). That passed our check. Against 9 measured levels in insulators, which are less surely assigned, HSE06 gave a value for 7, and was 0.54 eV off on average (8% of the insulator's calculated gap), mostly too low. That missed our marks, but beat predicting no change between like cases. Against 36 measured valence offsets at insulators, HSE06 was 0.73 eV off on average (36% of their size), mostly too low. That missed our marks, but beat predicting no change between like cases. HSE06's isotropic hyperfine couplings were a median of 22% from 9 measured ones. That missed our marks, but beat predicting no change between like cases. This stack's HSE06 barrier for holes from Al₀.₂₅Ga₀.₇₅N into amorphous Si₃N₄, at its (0001) face, is 0.83 eV (19% of the latter layer's calculated gap) under one laboratory's measurement. This stack's HSE06 barrier for electrons from Al₀.₂₅Ga₀.₇₅N into amorphous Si₃N₄, at its (0001) face, is 0.70 eV (94%) over one laboratory's measurement. At the nitride's K centre (a dangling bond on Si with three N behind it), HSE06 had the neutral's spin on that Si, as measured, at 6 of 6 sites, and the measured negative U at 2 of 6 sites (with no value at 1). The mean of its two levels was 1.22 eV too low (27% of the gap). This is no independent check. A 4×4 k-mesh moved r²SCAN's formation energies of seven defects by up to 0.03 eV (about 1%) in a stack on Si that is 12 Å wide, and a Si vacancy's by 0.18 eV (about 5%) in one of 11 Å. The search for forms had one round unless the method says two, and it can miss a lower one, above all in a glass. After one round, a harder search put some charge over 0.1 eV lower in r²SCAN in 18 of 70 random defects, by 0.55 eV on average (19% of those formation energies) and up to 1.3. After two, a third round did so in 8 of 50 others, by 0.47 eV on average (23% of those formation energies) and up to 1.0. A state with fewer than two unpaired electrons had our DFT code's light search for lower electronic states, and its standard one lowered none of 180 such states. In 139 defects, VASP's r²SCAN levels on the same structures differed by 0.02 eV on average (0.8% of the first layer's HSE06 gap). In 73 cases drawn at random, a wider search from another seed found a passivated form over 0.1 eV lower in r²SCAN for 21, by up to 3.44 eV (74% of its binding energy). In 69 cases, VASP's r²SCAN binding energy on the same structures differed by 0.03 eV on average (0.5%).", "notes": ["In HSE06's charge +2 and +1 the passivant isn't bonded to Si293, as it is in the rest. A level between the two sorts moves the passivant, which may have a barrier.", "The lone interstitial: In HSE06's charge +1 it brings the new bonds N5–Al50 and N65–H293. In HSE06's charge −1 it brings the new bonds Al50–H293, Al51–H293 and Al56–H293.", "In HSE06 the valence band of amorphous Si₃N₄ reaches into the gap of Al₀.₂₅Ga₀.₇₅N, to 0.83 eV, so a level or a Fermi level under that lies in that band.", "Bare: None of the other charges that were tried gave HSE06 a deep level in that range. This cell can't show a shallow level."], "conventions": "Edges, levels and orbitals count from each functional's own valence edge of Al₀.₂₅Ga₀.₇₅N, where that layer comes nearest to the bare defect, though a lone interstitial inside that layer counts from the edge at its own place. A built-in field makes that edge vary with depth, which moves any energy that changes the charge. A binding energy is what it takes to remove the passivant, and a reaction energy is negative where passivation gives energy off. An energy at an edge or at mid-gap has the Fermi level there in Al₀.₂₅Ga₀.₇₅N, and each defect in its lowest held charge. Atoms keep their numbers in the clean stack, added ones follow those, and z runs across the layers. Each near atom is at its periodic image nearest the defect, so a bond may cross the cell's edge. An IAO charge is an atom's charge in our DFT code's intrinsic atomic orbitals.", "band_edges_eV": {"HSE06": {"Al₀.₂₅Ga₀.₇₅N": {"valence": 0.0, "conduction": 3.72}, "amorphous Si₃N₄": {"valence": 0.83, "conduction": 5.27}}, "HISS": {"Al₀.₂₅Ga₀.₇₅N": {"valence": 0.0, "conduction": 4.6}, "amorphous Si₃N₄": {"valence": 0.75, "conduction": 6.03}}, "TASK": {"Al₀.₂₅Ga₀.₇₅N": {"valence": 0.0, "conduction": 3.68}, "amorphous Si₃N₄": {"valence": 0.93, "conduction": 5.44}}, "r²SCAN": {"Al₀.₂₅Ga₀.₇₅N": {"valence": 0.0, "conduction": 2.9}, "amorphous Si₃N₄": {"valence": 0.87, "conduction": 4.43}}, "G₀W₀ from HSE06, in the bulk crystal, on HSE06's scale, with no like correction to the defect's levels": {"known_error": "G₀W₀'s edges aren't shown to be better than the hybrids'. It has no vertex terms or vibrations, its gap of Si is 1.41 eV, or 26% over the 1.12 measured at room temperature, and a start from r²SCAN made seven crystals' gaps 6 to 15% narrower.", "Al₀.₂₅Ga₀.₇₅N": {"valence": -0.83, "conduction": 3.66}}}, "binding_energy_eV": {"against a free H atom": {"with both in charge +1": {"HSE06": -0.03, "HISS": -0.07, "r²SCAN": 0.09}, "at the valence edge": {"HSE06": 2.96, "HISS": 3.39, "r²SCAN": 2.42}, "at mid-gap": {"HSE06": 1.1, "HISS": 1.09, "r²SCAN": 0.97}, "at the conduction edge": {"HSE06": 1.68, "HISS": 2.03, "r²SCAN": 1.5}}, "against interstitial H, as found at one place 5.8 Å into the Al₀.₂₅Ga₀.₇₅N": {"at the valence edge, where HSE06 gives that the charge +1": {"HSE06": -1.07, "r²SCAN": -1.02}, "at mid-gap, where HSE06 gives that the charge +1": {"HSE06": -1.07, "r²SCAN": -1.02}, "at the conduction edge, where HSE06 gives that the charge −1": {"HSE06": 0.44, "r²SCAN": 0.45}}}, "reaction_energy_at_mid-gap_eV": {"exchanging atoms with H₂ molecules": {"HSE06": 1.16, "HISS": 1.17, "r²SCAN": 1.36}}, "effect on the gap of Al₀.₂₅Ga₀.₇₅N": {"bare, it has the charge +1 across the gap, as a fixed charge or an ionised donor; with the passivant, it has a deep level in the gap": ["HSE06", "HISS", "TASK", "r²SCAN"]}, "lowest_held_charges_as_the_Fermi_level_rises_through_that_gap": {"bare": {"HSE06": ["+1"], "HISS": ["+1"], "TASK": ["+1"], "r²SCAN": ["+1"]}, "passivated": {"HSE06": ["+2", "0"], "HISS": ["+2", "0"], "TASK": ["+2", "0"], "r²SCAN": ["+2", "0"]}}, "charge_transition_levels_eV": {"bare": "No deep level was found.", "passivated": {"+2/+1, which are never the lowest together in HSE06": {"HSE06": 2.99, "HISS": 3.46, "TASK": 2.66, "r²SCAN": 2.33}, "+2/0": {"HSE06": 2.5, "HISS": 2.98, "TASK": 2.05, "r²SCAN": 1.91}, "+1/0, which are never the lowest together in HSE06": {"HSE06": 2.02, "HISS": 2.5, "TASK": 1.44, "r²SCAN": 1.49}}}, "agreement_of_the_functionals": {"spread_of_the_binding_energy_at_mid-gap": "0.13 eV, or 12% of HSE06's binding energy", "all_give_the_reaction_with_the_elements_one_sign": true}, "bare_at_mid-gap_in_HSE06": [{"charge": "+1", "net_spin_moment_mu_B": 0, "atoms": [{"atom": "Si293", "bonds_angstrom": {"N104": 1.773, "N75": 1.777, "N73": 1.785, "N63": 1.794}, "bond_angles_degrees": [108.6, 108.9, 109.0, 109.4, 110.0, 110.9], "iao_charge": 1.43}], "new_bonds_angstrom": {"N63–Si293": 1.79, "N73–Si293": 1.79, "N75–Si293": 1.78, "N104–Si293": 1.77}, "largest_move_of_a_host_atom_angstrom": {"within 5 Å": 0.17, "beyond": 0.03}, "included_correction_for_periodic_images_eV": 0.11}], "passivated_in_HSE06": [{"charge": "+2", "net_spin_moment_mu_B": 0, "atoms": [{"atom": "Si293", "bonds_angstrom": {"N73": 1.758, "N63": 1.762, "N75": 1.773, "N104": 1.786}, "bond_angles_degrees": [104.0, 104.7, 108.1, 111.5, 112.6, 115.2], "iao_charge": 1.45}, {"atom": "H294", "bonds_angstrom": {"N104": 1.013}, "iao_charge": 0.26}, {"atom": "N104", "bonds_angstrom": {"H294": 1.013, "Si293": 1.786, "Ga118": 2.011, "Ga108": 2.015}, "bond_angles_degrees": [98.7, 99.3, 111.5, 114.3, 114.8, 116.6], "iao_charge": -0.84, "iao_charge_in_the_clean_stack": -0.85}, {"atom": "Ga120", "bonds_angstrom": {"N135": 1.879, "N97": 1.885, "N105": 1.9}, "bond_angles_degrees": [113.6, 121.1, 124.8], "iao_charge": 0.87, "iao_charge_in_the_clean_stack": 0.85}], "new_bonds_angstrom": {"N63–Si293": 1.76, "N73–Si293": 1.76, "N75–Si293": 1.77, "N104–Si293": 1.79, "N104–H294": 1.01}, "broken_bonds_angstrom": {"N104–Ga120": 2.96}, "largest_move_of_a_host_atom_angstrom": {"within 5 Å": 0.65, "beyond": 0.06}, "included_correction_for_periodic_images_eV": 0.42, "near_atoms_angstrom": {"Si293": [0.18, 0.86, -0.51], "N104": [0.11, 0.77, 1.28], "N63": [1.43, -0.29, -0.97], "N73": [-1.45, 0.44, -1.01], "H294": [0.17, 1.76, 1.49], "Al88": [1.05, -2.14, -0.39], "Ga86": [-2.03, -1.4, -0.43], "Ga108": [1.57, -0.35, 2.11], "Ga118": [-1.68, 0.38, 2.09], "N75": [0.59, 2.53, -0.96], "N103": [1.08, -2.13, 1.5], "N70": [-0.66, -2.65, -1.01], "N101": [-2.1, -1.4, 1.5], "Al81": [3.29, 0.19, -0.42], "Ga48": [1.53, -0.32, -2.97], "Ga58": [-1.58, 0.4, -2.99], "Ga87": [-2.92, 1.73, -0.41], "Ga115": [-0.71, -2.61, 2.12], "Ga82": [2.4, 3.2, -0.34], "Ga120": [0.83, 3.31, 2.62], "N105": [-0.65, 3.98, 1.63], "N97": [2.44, 3.31, 1.65], "N135": [0.67, 2.91, 4.45]}}, {"charge": "+1", "net_spin_moment_mu_B": 1, "atoms": [{"atom": "Si293", "bonds_angstrom": {"N104": 1.744, "N73": 1.765, "N63": 1.773, "N75": 1.782}, "bond_angles_degrees": [102.5, 102.5, 110.7, 111.8, 113.1, 115.7], "iao_charge": 1.45}, {"atom": "H294", "bonds_angstrom": {"N104": 1.056, "Ga120": 1.851}, "bond_angles_degrees": [178.2], "iao_charge": 0.22}, {"atom": "Ga120", "bonds_angstrom": {"H294": 1.851, "N97": 1.962, "N135": 1.962, "N105": 1.965}, "bond_angles_degrees": [91.3, 96.1, 110.0, 114.7, 118.4, 120.3], "iao_charge": 0.58, "iao_charge_in_the_clean_stack": 0.85}, {"atom": "N104", "bonds_angstrom": {"H294": 1.056, "Si293": 1.744, "Ga118": 1.974, "Ga108": 1.982}, "bond_angles_degrees": [93.8, 94.9, 108.4, 114.4, 118.2, 119.8], "iao_charge": -0.87, "iao_charge_in_the_clean_stack": -0.85}], "new_bonds_angstrom": {"N63–Si293": 1.77, "N73–Si293": 1.77, "N75–Si293": 1.78, "N104–Si293": 1.74, "N104–H294": 1.06, "Ga120–H294": 1.85}, "broken_bonds_angstrom": {"N104–Ga120": 2.91}, "largest_move_of_a_host_atom_angstrom": {"within 5 Å": 0.56, "beyond": 0.06}, "hirshfeld_spins": {"Ga120": 0.31, "N104": 0.13, "N135": 0.08, "H294": 0.08}, "hyperfine_couplings_MHz": [{"atom": "Ga120", "isotope": "Ga-69", "isotropic": 1802.8, "principal_values": [1699.3, 1699.5, 2009.7]}, {"atom": "N104", "isotope": "N-14", "isotropic": 59.3, "principal_values": [52.0, 52.0, 74.1]}, {"atom": "H294", "isotope": "H-1", "isotropic": -31.3, "principal_values": [-66.6, -65.5, 38.1]}, {"atom": "N135", "isotope": "N-14", "isotropic": 47.6, "principal_values": [43.6, 43.9, 55.4]}], "localised_orbitals": [{"eV": 2.24, "spin": "up", "filling": 1.0, "share_on_the_near_atoms": 0.76, "largest_shares": {"H294": 0.22, "Ga120": 0.21, "N104": 0.11, "N135": 0.09}}], "included_correction_for_periodic_images_eV": 0.11}, {"charge": "0", "net_spin_moment_mu_B": 0, "atoms": [{"atom": "Si293", "bonds_angstrom": {"H294": 1.628, "N104": 1.812, "N63": 1.822, "N73": 1.823, "N75": 1.918}, "iao_charge": 1.34}, {"atom": "H294", "bonds_angstrom": {"Si293": 1.628, "Al88": 1.831}, "bond_angles_degrees": [112.2], "iao_charge": -0.28}], "new_bonds_angstrom": {"N63–Si293": 1.82, "N73–Si293": 1.82, "N75–Si293": 1.92, "Al88–H294": 1.83, "N104–Si293": 1.81, "Si293–H294": 1.63}, "largest_move_of_a_host_atom_angstrom": {"within 5 Å": 0.25, "beyond": 0.06}, "localised_orbitals": [{"eV": 0.57, "spin": "both", "filling": 1.0, "share_on_the_near_atoms": 0.53, "largest_shares": {"H294": 0.21, "N5": 0.12, "N63": 0.08, "N73": 0.06}}], "included_correction_for_periodic_images_eV": 0.0}], "hydrogen's_vibrations_in_r²SCAN": {"charge": "+2", "stretches_with_only_that_bond's_atoms_moving_per_cm": [{"bond": "N104–H294", "length_angstrom": 1.016, "with_H": {"harmonic": 3458, "anharmonic_fundamental": 3297}, "with_D": {"harmonic": 2527, "anharmonic_fundamental": 2440}}], "harmonic_modes_of_its_H_with_all_other_atoms_held_per_cm": [617, 912, 3359], "their_zero_point_energy_eV": {"H": 0.303, "D": 0.214}}, "higher_forms_with_the_passivant": {"charge +2": {"HSE06": [{"eV_higher": 0.21, "net_spin_moment_mu_B": 0, "new_bonds_angstrom": {"N63–Si293": 1.79, "N73–Si293": 1.78, "N75–Si293": 1.77, "N96–H294": 1.02, "N104–Si293": 1.78, "Ga111–H294": 1.91}, "broken_bonds_angstrom": {"N96–Ga111": 2.66}}], "r²SCAN": [{"eV_higher": 0.19, "net_spin_moment_mu_B": 0, "new_bonds_angstrom": {"N63–Si293": 1.8, "N73–Si293": 1.78, "N75–Si293": 1.77, "N96–H294": 1.02, "N104–Si293": 1.78, "Ga111–H294": 1.89}, "broken_bonds_angstrom": {"N96–Ga111": 2.7}}, {"eV_higher": 0.32, "net_spin_moment_mu_B": 0, "new_bonds_angstrom": {"N63–Si293": 1.79, "N73–Si293": 1.78, "N75–Si293": 1.78, "N97–H294": 1.02, "N104–Si293": 1.79, "Ga111–H294": 1.87}, "broken_bonds_angstrom": {"N97–Ga111": 2.7}}, {"eV_higher": 0.46, "net_spin_moment_mu_B": 0, "new_bonds_angstrom": {"N63–Si293": 1.78, "N73–Si293": 1.76, "N75–Si293": 1.8, "N75–H294": 1.02, "Ga82–H294": 1.92, "N104–Si293": 1.76}, "broken_bonds_angstrom": {"N75–Ga82": 2.85}}, {"eV_higher": 0.73, "net_spin_moment_mu_B": 0, "new_bonds_angstrom": {"N63–Si293": 1.81, "N63–H294": 1.02, "N73–Si293": 1.75, "N75–Si293": 1.76, "Al81–H294": 1.92, "N104–Si293": 1.76}, "broken_bonds_angstrom": {"N63–Al81": 2.79}}]}, "charge +1": {"r²SCAN": [{"eV_higher": 0.58, "net_spin_moment_mu_B": 1, "new_bonds_angstrom": {"N63–Si293": 1.79, "N73–Si293": 1.76, "N75–Si293": 1.76, "N75–H294": 1.09, "Ga82–H294": 1.77, "N104–Si293": 1.77}, "broken_bonds_angstrom": {"N75–Ga82": 2.86}}, {"eV_higher": 0.68, "net_spin_moment_mu_B": 1, "new_bonds_angstrom": {"N63–Si293": 1.8, "N73–Si293": 1.8, "N75–Si293": 1.79, "N104–Si293": 1.79}}]}, "charge 0": {"HSE06": [{"eV_higher": 0.04, "net_spin_moment_mu_B": 0, "new_bonds_angstrom": {"N63–Si293": 1.83, "N73–Si293": 1.94, "N75–Si293": 1.81, "Al81–H294": 1.86, "Ga82–H294": 1.91, "N104–Si293": 1.8, "Si293–H294": 1.62}}], "r²SCAN": [{"eV_higher": 0.03, "net_spin_moment_mu_B": 0, "new_bonds_angstrom": {"N63–Si293": 1.83, "N73–Si293": 1.94, "N75–Si293": 1.81, "Al81–H294": 1.85, "Ga82–H294": 1.9, "N104–Si293": 1.81, "Si293–H294": 1.62}}, {"eV_higher": 0.15, "net_spin_moment_mu_B": 0, "new_bonds_angstrom": {"N63–Si293": 1.8, "N73–Si293": 1.79, "N75–Si293": 1.79, "N104–Si293": 1.72, "Ga108–H294": 1.93, "Ga120–H294": 1.64}}, {"eV_higher": 0.29, "net_spin_moment_mu_B": 0, "new_bonds_angstrom": {"N63–Si293": 1.8, "N73–Si293": 1.79, "N75–Si293": 1.73, "Ga76–H294": 1.94, "Ga82–H294": 1.77, "Ga90–H294": 1.75, "N104–Si293": 1.79}}]}}, "charges_tried_and_not_held_with_the_passivant": {"r²SCAN": {"+4": "a hole lay in the stack's own filled states, wholly or in part"}}, "run_times": ["r²SCAN relaxation in our DFT code, 25 runs (292 to 293 atoms): 58 to 549 s each on 16 vCPUs (AMD EPYC, Intel Xeon).", "search of the defect's forms with the learned potential PET-MAD, 6 runs (292 to 293 atoms): 237 to 736 s each on 16 vCPUs (AMD EPYC, Intel Xeon).", "r²SCAN single point with a search for lower states in our DFT code, 4 runs (292 to 293 atoms): 136 to 545 s each on 16 vCPUs (AMD EPYC, Intel Xeon).", "r²SCAN rough single points on the proposed forms in our DFT code, 20 runs (292 to 293 atoms): 33 to 200 s each on 16 vCPUs (AMD EPYC, AMD EPYC 9755, Intel Xeon, Intel Xeon 6975P-C).", "r²SCAN relaxation in our DFT code, 29 runs (292 to 293 atoms): 11 to 25 s each on one H100.", "relaxations with a learned potential, and not DFT, 15 runs (292 to 293 atoms): 7 to 28 s each on one shared H100.", "r²SCAN single point with a search for lower states in our DFT code, 4 runs (292 to 293 atoms): 12 to 24 s each on one H100.", "HSE06 relaxation in our DFT code (292 atoms): 342 s on 16 vCPUs (AMD EPYC).", "HSE06 single point with a search for lower states in our DFT code, 4 runs (292 to 293 atoms): 33 to 58 s each on one H200.", "HSE06 relaxation in our DFT code, 9 runs (292 to 293 atoms): 15 to 39 s each on one H100.", "HSE06 single point with a search for lower states in our DFT code, 4 runs (292 to 293 atoms): 36 to 75 s each on one H100.", "HISS single point with a search for lower states in our DFT code, 4 runs (292 to 293 atoms): 51 to 93 s each on one H100.", "HISS single point with a search for lower states in our DFT code (292 atoms): 59 s on one H200.", "TASK single point with a search for lower states in our DFT code, 4 runs (292 to 293 atoms): 13 to 23 s each on one H100.", "TASK single point with a search for lower states in our DFT code (292 atoms): 134 s on 16 vCPUs (AMD EPYC).", "r²SCAN displacements of hydrogen in our DFT code (293 atoms): 528 s on 16 vCPUs (Intel Xeon 6975P-C).", "HSE06 relaxation in our DFT code, 5 runs (293 atoms): 14 to 27 s each on one H200."]}